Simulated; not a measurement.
{"formula": "La2Pt2Zn15", "space_group": "R-3m", "property": "relaxed structure and formation energy", "method": {"name": "r²SCAN", "program": "dft", "known_error": "On alloys and other crystals with few anions or none in our tests, it missed measured formation enthalpies by 0.05 eV per atom and volumes by 1.5% on average. Its competing phases and elements may have used any of our builds. Put on one zero, their energies agreed within 0.13 meV per atom in nine of ten, but about one magnetic run in fifty ended in another state."}, "notes": ["A learned potential took the relaxation's first steps, and DFT finished it. No distortion of lower symmetry was looked for, except any that an order of spins or orbitals brings, so the crystal may be unstable against one.", "The values with spin–orbit coupling rest on a further run, with no atom moved. All the others leave it out.", "The hull is built from a list of measured and predicted phases of these elements, in the same method. Most of those were relaxed by a learned potential and then loosely by DFT, which in a few left the potential's cell as it was.", "In our tests the cohesive energies of 22 transition metals missed by 0.4 eV per atom on average, and a compound carries its elements' errors in proportion.", "The states at the Fermi level are averaged over about 0.1 eV.", "A label such as Zn1 counts that element's sites, in the structure's order.", "The formation energy is relative to double hcp La, fcc Pt and hcp Zn.", "Our list of phases has no other structure of this formula, so none was compared."], "values": {"formation_energy_eV_per_atom": -0.407, "energy_above_hull_meV_per_atom": 35, "cohesive_energy_eV_per_atom": 2.58, "band_gap_eV": 0.0, "states_at_fermi_level_per_eV_per_atom": 0.36, "unenhanced_sommerfeld_coefficient_mJ_per_K2_per_mol_of_atoms": 0.85, "density_g_per_cm3": 8.81, "volume_Å3_per_atom": 16.35, "magnetic_order": "none", "formation_energy_with_spin_orbit_eV_per_atom": -0.401, "band_gap_with_spin_orbit_eV": 0.0, "states_at_fermi_level_with_spin_orbit_per_eV_per_atom": 0.35, "dimensions_of_bonding": 3, "is_polar": false, "nearest_neighbours_Å": {"Zn–Zn": 2.53, "Pt–Zn": 2.7, "La–Pt": 3.01}, "neighbours": {"La": "1 Pt at 3.01 Å and 18 Zn at 3.25 to 3.47 Å", "Pt": "12 Zn (3 at 2.70, 3 at 2.76 and 6 at 2.93 Å), 1 Pt at 2.96 Å and 1 La at 3.01 Å", "Zn1": "8 Zn (4 at 2.57 and 4 at 2.62 Å), 2 Pt at 2.70 Å and 2 La at 3.47 Å [icosahedron]", "Zn2": "8 Zn at 2.53 to 2.86 Å, 2 Pt at 2.93 Å and 2 La at 3.28 Å [distorted icosahedron]", "Zn3": "8 Zn at 2.61 to 2.86 Å, 1 Pt at 2.76 Å and 3 La (1 at 3.25, 1 at 3.38 and 1 at 3.44 Å) [distorted icosahedron]"}, "lowest_mixture_of_other_formulas": [{"formula": "LaZn11", "space_group": "I4_1/amd", "share_of_atoms": 0.632, "formation_energy_eV_per_atom": -0.268, "structure_is_from": "the Materials Project"}, {"formula": "LaPt2Zn4", "space_group": "P4_2/mnm", "share_of_atoms": 0.368, "formation_energy_eV_per_atom": -0.74, "structure_is_from": "Alexandria"}], "energy_above_that_mixture_meV_per_atom": 35}, "structure": {"cell": {"a": 9.023, "c": 13.218}, "sites": [["La", "6c", 0, 0, 0.3396], ["Pt", "6c", 0, 0, 0.112], ["Zn", "9d", 0.5, 0, 0.5], ["Zn", "18f", 0.2801, 0, 0], ["Zn", "18h", 0.1658, 0.8342, 0.4887]], "relaxed_in": "r²SCAN", "before_relaxation": {"source": "a calculated one from the Alexandria database", "space_group": "R-3m", "cell": {"a": 9.106, "c": 13.414}, "sites": [["La", "6c", 0, 0, 0.3382], ["Pt", "6c", 0, 0, 0.1114], ["Zn", "9d", 0.5, 0, 0.5], ["Zn", "18f", 0.2815, 0, 0], ["Zn", "18h", 0.1658, 0.8342, 0.4864]]}}, "notes_on_the_results": {"notes": ["The relaxed crystal is itself among the listed phases, one from Alexandria.", "No lower state came from starting with parallel spins."]}, "run_times": {"relaxation_and_ground_state": ["The learned potential PET-MAD, first guess at the structure, which DFT may not use (19 atoms): 17 s on 4 vCPUs (AMD EPYC).", "r²SCAN single point, 2 runs (19 atoms): 24 s (5×5×5 k-mesh, light settings) and 29 s (32 k-points, spin-polarised) on 4 vCPUs (Intel Xeon).", "r²SCAN single point, 3 runs (19 atoms): from 10 s (5×5×5 k-mesh, spin-polarised, light settings) to 19 s (400 k-points) on 16 vCPUs (Intel Xeon), summing to 43 s.", "r²SCAN relaxation (19 atoms, 175 k-points, 5 steps): 20 s on 16 vCPUs (Intel Xeon).", "r²SCAN single point with band energies (19 atoms, 175 k-points, bands at 98 k-points): 24 s on 16 vCPUs (Intel Xeon).", "r²SCAN single point with density of states (19 atoms, 80 k-points, 640-point k-mesh for the density of states): 17 s on 16 vCPUs (Intel Xeon).", "r²SCAN+SOC single point with density of states (19 atoms, 80 k-points, 640-point k-mesh for the density of states): 24 s on 16 vCPUs (AMD EPYC).", "Together these used 39 vCPU-minutes."]}}